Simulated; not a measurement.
{"formula": "Cu2HgSnTe2S2", "space_group": "Fmm2", "property": "Seebeck coefficient against doping and temperature", "of": {"carriers": "holes"}, "method": {"name": "Boltzmann equation at a constant relaxation time, on r²SCAN's bands with spin–orbit coupling and without rVV10", "program": "The DFT code and BoltzTraP2 26.3.1", "known_error": "In our tests on six undoped semimetals at 300 K, it had the wrong sign in four, and missed the measured coefficients by 9 to 177 μV/K. In later tests with the DFT code on ScAs and WSi₂, whose bands overlap by over 1 eV, it had the right signs, and missed their small coefficients by up to 7 μV/K. Our only test on a doped crystal whose bands overlap by over 0.1 eV in r²SCAN was Cu₃SbSe₄, which is really a semiconductor, and there it missed measured coefficients by up to 340 μV/K."}, "notes": ["BoltzTraP2 interpolated the bands from 488 k-points that symmetry leaves distinct, and misses further points near the edges by about 1 meV.", "Each mass is that of one parabolic band with as many holes and the same conductivity or Seebeck coefficient. Those are of the holes alone, and count the undoped crystal's own among them.", "The values without an axis are for grains of all orientations side by side.", "While one sign of carrier conducts, the coefficient depends on how the relaxation time changes with energy, and not on its length. The second set of values has scattering in proportion to the density of states, which in doped crystals missed measurements by more, nearly always falling short, and sometimes had the wrong sign. Among undoped semimetals it had the measured sign in CoSi, NbP, NbAs, TaAs and ScAs, but on r²SCAN's bands not in Fe₂VAl.", "Doping only moves the Fermi level in the static crystal's bands, which is crude at 10²¹ per cm³. Phonon drag and polarons are left out, and whether the crystal can be so doped or so heated isn't calculated.", "The remaining notes are on the crystal's structure and ground state.", "r²SCAN+rVV10 puts Cu's and Ag's filled d levels too high, so such a compound's gap is typically 0.6 to 1.1 eV too narrow, and can close."], "caution": "Some of these results are doubtful; see the notes after them.", "structure": {"cell": {"a": 8.352, "b": 8.325, "c": 11.6}, "sites": [["Cu", "8b", 0.25, 0.25, 0], ["Hg", "4a", 0, 0, 0.2145], ["Sn", "4a", 0, 0, 0.7156], ["Te", "8d", 0.2477, 0, 0.8709], ["S", "8c", 0, 0.2385, 0.5868]], "relaxed_in": "r²SCAN+rVV10", "starting_structure": "a calculated one from the Open Quantum Materials Database"}, "values": {"net_doping_per_cm3": [1e+18, 1e+19, 1e+20, 1e+21], "seebeck_coefficient_microvolt_per_K": {"300 K": [7, 12, 47, 58], "600 K": [-3, 4, 58, 100], "900 K": [-12, -7, 42, 124]}, "seebeck_coefficient_with_scattering_by_density_of_states_microvolt_per_K": {"300 K": [-66, -65, -41, -3], "600 K": [-74, -75, -79, 0], "900 K": [-69, -70, -80, -31]}, "seebeck_coefficient_by_axis_microvolt_per_K": {"a": {"300 K": [-32, -31, -19, 68], "600 K": [-57, -55, -32, 115], "900 K": [-66, -64, -40, 136]}, "b": {"300 K": [36, 42, 72, 62], "600 K": [42, 51, 105, 105], "900 K": [39, 46, 98, 128]}, "c": {"300 K": [13, 20, 54, 42], "600 K": [-9, -2, 53, 79], "900 K": [-32, -27, 19, 102]}}, "conductivity_over_relaxation_time_1e18_per_ohm_m_s": {"300 K": [6.0, 6.1, 7.5, 31], "600 K": [8.1, 8.1, 8.8, 30], "900 K": [11, 11, 11, 29]}, "conductivity_over_relaxation_time_by_axis_1e18_per_ohm_m_s": {"a": {"300 K": [6.2, 6.1, 5.1, 11], "600 K": [7.9, 7.7, 6.5, 11], "900 K": [11, 10, 9.1, 13]}, "b": {"300 K": [7.4, 7.7, 11, 60], "600 K": [10, 10, 13, 59], "900 K": [15, 15, 17, 56]}, "c": {"300 K": [4.4, 4.5, 5.9, 21], "600 K": [6.2, 6.1, 6.7, 20], "900 K": [8.9, 8.8, 8.6, 19]}}, "undoped_seebeck_coefficient_microvolt_per_K": {"300 K": 6, "600 K": -4, "900 K": -12}, "undoped_seebeck_coefficient_with_scattering_by_density_of_states_microvolt_per_K": {"300 K": -66, "600 K": -74, "900 K": -69}, "undoped_seebeck_coefficient_by_axis_microvolt_per_K": {"a": {"300 K": -32, "600 K": -57, "900 K": -66}, "b": {"300 K": 35, "600 K": 41, "900 K": 38}, "c": {"300 K": 12, "600 K": -10, "900 K": -33}}, "undoped_conductivity_over_relaxation_time_1e18_per_ohm_m_s": {"300 K": 6.0, "600 K": 8.1, "900 K": 11}, "undoped_conductivity_over_relaxation_time_by_axis_1e18_per_ohm_m_s": {"a": {"300 K": 6.3, "600 K": 7.9, "900 K": 11}, "b": {"300 K": 7.4, "600 K": 10, "900 K": 15}, "c": {"300 K": 4.4, "600 K": 6.2, "900 K": 8.9}}, "undoped_carriers_of_each_sign_per_cm3": {"300 K": 3.8e+19, "600 K": 5.9e+19, "900 K": 9.4e+19}, "fermi_level_below_the_valence_band_top_eV": {"300 K": [0.06, 0.07, 0.12, 0.3], "600 K": [0.03, 0.04, 0.09, 0.28], "900 K": [0.0, 0.0, 0.05, 0.25]}, "conductivity_mass_in_electron_masses": {"300 K": [0.55, 0.56, 0.64, 0.91], "600 K": [0.68, 0.68, 0.73, 0.94], "900 K": [0.81, 0.81, 0.84, 1.0]}, "seebeck_mass_in_electron_masses": {"300 K": [0.71, 0.73, 0.93, 2.0], "600 K": [1.0, 1.0, 1.1, 1.9], "900 K": [1.3, 1.3, 1.4, 1.8]}, "highest_power_factor_over_relaxation_time_1e10_W_per_m_K2_s": {"300 K": 10, "600 K": 30, "900 K": 45}, "doping_at_that_power_factor_per_cm3": {"300 K": 1e+21, "600 K": 1e+21, "900 K": 1e+21}, "seebeck_coefficient_at_that_power_factor_microvolt_per_K": {"300 K": 58, "600 K": 100, "900 K": 124}, "overlap_of_these_bands_eV": 0.21}, "ground_state": {"method": "r²SCAN+rVV10", "program": "dft", "energy_above_hull_meV_per_atom": 78, "magnetic_order": "none"}, "notes_on_the_results": {"notes": ["The undoped crystal's own electrons and holes change the coefficient by 10 μV/K or more up to 10²⁰ per cm³ at 300 K, up to 10²⁰ at 600 K and up to 10²¹ at 900 K, and the second set's often at heavier doping and lower temperature too. Those values, of which some even have their sign reversed, hang on the overlap, and on giving electrons and holes the same relaxation time. r²SCAN can close a real gap. HSE06 gives these bands a gap of 0.23 eV.", "The bands have an overlap of 0.21 eV, against an overlap of 0.22 eV without spin–orbit coupling. A narrow gap or an overlap can change much with the method, and these results with it.", "Within 0.3 eV of their top, the valence bands have maxima at a point near k = (0.06, 0, 0) (2 valleys, in one spin–orbit branch) and at a point near k = (0.06, 1, 0) (2 valleys, in one spin–orbit branch, 0.28 eV lower). Here k is in the reciprocal axes of the conventional cell. Valleys with a barrier of under 15 meV between them count as one. Where the coupling parts the spins, a valley that is named for a point may lie beside it.", "If the real crystal has a gap, even HSE06 may leave it too narrow or closed, since the structure was relaxed without one, which can move the bonds that set it.", "The undoped values hang on the overlap, and the coefficient above all on the assumption that electrons and holes have the same relaxation time. At 300 K the two sets disagree even in its sign, so the bands alone don't settle it.", "The highest power factor is sought among the dopings of 10¹⁷ to 10²¹ per cm³ that give the coefficient the carriers' own sign, and leave the Fermi level within 0.5 eV of the overlap. At 300, 600 and 900 K it is still rising at one of those limits. At 300 K its coefficient is under 100 μV/K in size, so the carriers' own conduction of heat would leave a poor thermoelectric."]}, "run_times": {"this_property": ["r²SCAN single point, 2 runs (8 atoms): 9 s (4×4×4 k-mesh) and 19 s (432 k-points) on 4 vCPUs (AMD EPYC).", "r²SCAN single point with band energies, 2 runs (8 atoms, 245 k-points): 23 s (bands at 183 k-points) and 42 s (bands at 602 k-points) on 16 vCPUs (AMD EPYC).", "r²SCAN single point with band energies (8 atoms, 245 k-points, bands at 11 k-points): 22 s on 4 vCPUs (AMD EPYC).", "r²SCAN+SOC single point with band energies, 4 runs (8 atoms, 245 k-points): from 31 s (bands at 45 k-points) to 76 s (bands at 252 k-points) on 16 vCPUs (AMD EPYC), summing to 3.4 min.", "BoltzTraP2, band interpolation and Boltzmann transport (8 atoms, 12 bands, 488 irreducible k-points): 16 s on 4 vCPUs (Intel Xeon).", "BoltzTraP2, band interpolation and search for valleys (8 atoms, 12 bands, 488 irreducible k-points): 14 s on 4 vCPUs (Intel Xeon).", "Together these used 77 vCPU-minutes."]}}